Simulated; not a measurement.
{"formula": "BaCuMgF7", "space_group": "P2_1/c", "property": "band gap and magnetic moments under pressure", "method": {"name": "r²SCAN, from cells of slightly less and more volume with the shape and atoms relaxed, at 0 K", "program": "dft", "known_error": "In our tests of r²SCAN on nine mostly stiff crystals without moments, the gap's dE/d ln V was on average 1.0 eV from the measured one and its dE/dP 7 meV per GPa, though a soft crystal's error per GPa can be many times that, and those tests say nothing of a magnet's slopes."}, "notes": ["The remaining notes are on the crystal's structure and ground state.", "r²SCAN can choose the wrong magnetic order, or give one to a crystal that really has none."], "caution": "The crystal's structure or ground state is in some doubt; see the notes after the results.", "values": {"gap_slope_with_pressure_meV_per_GPa": -16.2, "gap_slope_with_log_volume_eV": 1.07, "least_direct_gap_slope_with_log_volume_eV": 1.1, "log_moment_slope_with_log_volume": 0.03, "hydrostatic_bulk_modulus_GPa": 66.4}, "structure": {"cell": {"a": 5.483, "b": 9.752, "c": 9.509, "beta": 93.07}, "sites": [["Ba", "4e", 0.2385, 0.1804, -0.0005], ["Cu", "4e", 0.3052, 0.6147, 0.1869], ["Mg", "4e", 0.1976, 0.6041, 0.8108], ["F", "4e", 0.0285, 0.7124, 0.2496], ["F", "4e", 0.1199, 0.5423, 0.6256], ["F", "4e", 0.131, 0.0451, 0.6316], ["F", "4e", 0.2411, 0.6905, 0.0024], ["F", "4e", 0.3818, 0.5454, 0.3649], ["F", "4e", 0.3935, 0.0529, 0.3747], ["F", "4e", 0.4764, 0.7216, 0.7467]], "relaxed_in": "r²SCAN", "starting_structure": "a calculated one from the Materials Project"}, "ground_state": {"method": "r²SCAN", "program": "dft", "energy_above_hull_meV_per_atom": 0, "band_gap_eV": 1.8, "magnetic_order": "antiferromagnetic"}, "notes_on_the_results": {"notes": ["With 2% less and more volume (steps of 0.02 in ln V), and the shape and atoms relaxed, in the same magnetic order, the pressure changes by +1.41 and −1.25 GPa, which is a bulk modulus of 66.4 GPa. Each 1% of volume changes a by 0.41%, b by 0.32% and c by 0.27%, and the angles too.", "The r²SCAN gap changes by −19 meV when squeezed and by +24 meV when stretched, so dE/d ln V is 1.07 eV and dE/dP is −16.2 meV per GPa.", "The least direct gap changes by −20 meV when squeezed and by +24 meV when stretched, so its dE/d ln V is 1.10 eV and its dE/dP is −16.5 meV per GPa.", "The integral of the spin density's size, which is 0.21 μB per atom, changes by −0.06% when squeezed and by +0.06% when stretched, so d ln m/d ln V is 0.03.", "The remaining notes are on the crystal's structure and ground state.", "Without a U, the gap in r²SCAN of a compound with moments on an open d shell can be several times too narrow."]}, "run_times": {"this_property": ["r²SCAN relaxation in a fixed cell, 7 runs (40 atoms, 84 k-points, spin-polarised): from 57 s (1 step) to 4.2 min (4 steps) on 16 vCPUs, summing to 20 min.", "r²SCAN single point with band energies, 3 runs (40 atoms, 84 k-points, bands at 73 k-points, spin-polarised): 4.3 to 4.8 min each on 16 vCPUs (Intel Xeon), summing to 14 min.", "Together these used 8.9 vCPU-hours."]}}